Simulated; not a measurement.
{"property": "how strain changes a hop's barrier", "host": "polar Hf0.5Zr0.5O2 with its cations ordered", "formula": "HfZrO4", "defect": "an interstitial B", "symbol": "B_i", "method": "Plane-wave PAW DFT, in a supercell of 144 sites with one k-point away from Γ, Gaussian smearing of 0.01 eV and no symmetry, at 0 K and without vibrations, dispersion or spin–orbit coupling. The starts are the lowest form and the highest saddle of the lowest path for long-range travel that a search with elastic bands had found in r²SCAN, without strain and with an older build. r²SCAN relaxed the atoms to 0.005 eV/Å without strain, and to 0.01 at each strain of the series. The saddle, to twice those forces, came from a minimum-mode search that tested its curvature and order once but not its ends, and was mostly followed by relaxations across that mode and our own Newton steps along it. HSE06 and PBEsol each moved the atoms again, without strain. Each method has its own lattice and elastic constants, and its cutoff's middle is 570 eV in r²SCAN, 510 eV in HSE06 and 510 eV in PBEsol. Each relaxed cell was searched for lower electronic states. A strained one starts from the unstrained structure and magnetic order, so another form may come lower under strain. Dipoles come from the stress less the perfect supercell's, averaged over the defect's own symmetry. Charged formation energies have Kumagai and Oba's correction, with r²SCAN's static permittivity and its slope in the strain. Their dipoles take the band edge's own slope, in place of the program's estimated offset. A barrier is a plain difference of energies.", "known_error": "This kind missed its check against measurements. The main methods missed five measured migration volumes, all small, by 93% of their mean size on average. Only one was in a host with a gap, germanium, where r²SCAN has the right sign but over twice the size. No saddle's anisotropy was checked. A migration volume can depend on the supercell's size, mostly in oxides and Ge. In r²SCAN a larger supercell changed 13 of 77 migration volumes by over 10% and 0.5 Å³, with a median of 19% among those. Ten of them were among the 32 in oxides, and two among the five in Ge.", "definitions": "Strain and stress are positive in tension. The conventional cell's a lies along x and its b in the plane of x and y, and tensors are listed as xx, yy, zz, yz, xz and xy. The elastic dipole is minus the formation energy's slope in the strain, with the atoms' chemical potentials fixed. The relaxation volume is that energy's slope in the pressure, where 1 Å³ is 6.24 meV/GPa. It's the crystal's change of volume at a fixed number of sites. An atom's listed neighbours are only its nearest, and may leave out bonds that are over about a tenth longer. A charged defect's values depend on where its electrons go, and have the Fermi level tied to the valence band's top unless they name the conduction band. Where a strain splits either edge, dipoles and slopes take its mean. The barrier is the saddle's energy over the lowest form's, which needn't lie beside it, and leaves out the defect's formation. The migration dipole is the saddle's less the mean over the lowest form's orientations, and a positive migration volume means that pressure raises the barrier. Under biaxial strain the crystal is a film on the named plane with a free face, and under uniaxial stress a bar along the named direction with free sides, both by linear elasticity.", "notes": ["Another saddle on the path lay within 0.15 eV of this one, and could become the highest under strain.", "This charge needn't be the stable one at a given Fermi level.", "Without strain, one such path runs only along one line, or any equivalent one, and the search found none as low that spreads further."], "host_crystal": {"space_group": "Pc", "a_b_c_Å": {"r²SCAN": [5.265, 5.051, 5.078], "HSE06": [5.256, 5.046, 5.072], "PBEsol": [5.242, 5.034, 5.056]}, "β_in_r²SCAN_degrees": 90.2, "volume_per_atom_Å3": {"r²SCAN": 11.25, "HSE06": 11.21, "PBEsol": 11.12}, "bulk_modulus_GPa": {"r²SCAN": 214, "HSE06": 215, "PBEsol": 215}, "elastic_constants_in_r²SCAN_GPa": {"C11": 374, "C12": 143, "C13": 108, "C15": -1, "C22": 404, "C23": 130, "C25": 3, "C33": 395, "C35": 2, "C44": 92, "C46": -2, "C55": 89, "C66": 130}, "band_gap_eV": {"r²SCAN": 4.47, "HSE06": 5.63, "PBEsol": 3.93}, "gap_under_pressure_meV_per_GPa": {"r²SCAN": 13.0, "HSE06": 10.9, "PBEsol": 14.0}}, "lowest_form": {"charge": -1, "net_spin_μB": 0, "structure_in_r²SCAN": {"point_group_within_0.1_Å": "1", "in_words": "One B lies between the sites, with 2 O at 1.47 to 1.55 Å. The host's other largest moves are O by 0.50 Å, O by 0.40 Å, O by 0.34 Å and O by 0.30 Å.", "nearest_atoms_Å": ["B 0.00 0.00 0.00", "O 0.84 -0.84 -0.87", "O -0.90 0.83 -0.94", "O 1.52 1.89 1.46", "O -0.60 -1.62 2.30"]}, "Bader_charges_and_volumes_in_r²SCAN": "B +0.37 e and 7.4 Å³; the perfect host's Hf +2.73 e and 9.8 Å³; the perfect host's O -1.36 e and 12.0 Å³; the perfect host's Zr +2.70 e and 9.9 Å³", "elastic_dipole_eV": {"r²SCAN": [4.8, 11.0, 13.0, -2.7, -2.8, 8.5], "HSE06": [4.5, 10.9, 13.1, -2.5, -2.9, 8.4], "PBEsol": [4.6, 10.7, 12.3, -2.7, -2.7, 8.0]}, "relaxation_volume_Å3": {"r²SCAN": 7.1, "HSE06": 6.9, "PBEsol": 6.9}, "relaxation_volume_with_the_Fermi_level_at_the_conduction_band_Å3": {"r²SCAN": 5.0, "HSE06": 5.2, "PBEsol": 4.7}}, "saddle": {"charge": -1, "net_spin_μB": 0, "structure_in_r²SCAN": {"point_group_within_0.1_Å": "1", "in_words": "One B lies between the sites, with 2 O at 1.46 to 1.59 Å, 1 Zr at 2.15 Å and 1 Hf at 2.21 Å. One O has 1 B at 1.46 Å and 2 Zr at 2.13 to 2.18 Å, and lies 0.82 Å from a site of O, which in the perfect crystal has 3 neighbours at a mean 2.11 Å. The host's other largest moves are O by 0.63 Å, O by 0.36 Å, Zr by 0.33 Å and Hf by 0.32 Å.", "nearest_atoms_Å": ["O 0.41 0.17 0.58", "B -0.41 -0.17 -0.58", "O -1.87 -0.51 -0.08", "Zr -0.20 -1.86 0.73", "Zr 2.38 1.08 0.57", "Hf -0.01 1.15 -2.31", "O -0.75 -0.79 2.65", "O -1.05 -0.33 -3.23"]}, "Bader_charges_and_volumes_in_r²SCAN": "B +0.41 e and 8.7 Å³; O -1.48 e and 11.3 Å³", "elastic_dipole_eV": {"r²SCAN": [2.3, 15.5, 22.1, -6.4, -0.6, -2.4], "HSE06": [2.2, 16.0, 22.1, -6.8, -0.6, -2.1], "PBEsol": [2.6, 14.6, 20.1, -6.4, -0.2, -2.2]}, "relaxation_volume_Å3": {"r²SCAN": 9.7, "HSE06": 9.6, "PBEsol": 9.4}, "relaxation_volume_with_the_Fermi_level_at_the_conduction_band_Å3": {"r²SCAN": 7.7, "HSE06": 7.8, "PBEsol": 7.2}}, "hop": {"largest_moves_between_its_ends": "B by (0.8, 0.1, 0.0) Å", "barrier_eV": {"r²SCAN": 1.5, "HSE06": 1.55, "PBEsol": 1.59}, "migration_dipole_eV": {"r²SCAN": [-2.5, 4.6, 9.1, -6.4, 2.2, -2.4], "HSE06": [-2.2, 5.1, 8.9, -6.8, 2.3, -2.1], "PBEsol": [-2.0, 3.9, 7.8, -6.4, 2.5, -2.2]}, "migration_volume_Å3": {"r²SCAN": 2.6, "HSE06": 2.7, "PBEsol": 2.5}, "slopes_of_the_barrier": {"meV_per_%_of_biaxial_strain": {"(0 0 1)": {"r²SCAN": 34, "HSE06": 24, "PBEsol": 31}}, "meV_per_%_of_strain_under_uniaxial_stress": {"[1 0 0]": {"r²SCAN": 54, "HSE06": 52, "PBEsol": 48}}}, "classical_rates_with_an_assumed_prefactor_of_1e13_per_s": {"at_400_°C": {"log10_of_hops_per_s": {"r²SCAN": 1.8, "HSE06": 1.4, "PBEsol": 1.1}, "factor_at_1_GPa_of_pressure": {"r²SCAN": 0.75, "HSE06": 0.75, "PBEsol": 0.77}, "range_of_the_methods_in_decades": 0.7}}}, "agreement_of_the_methods": "Each of the defect's volumes and slopes has 3 methods. Of the 7 that aren't close to zero, they agree on every sign, and their range is a median 9% of the largest size.", "series_in_r²SCAN": {"hydrostatic_pressure": {"volume_change_%": [-1.5, 0.0, 1.5], "pressure_GPa": [3.35, 0.0, -3.07], "lowest_form": {"mean_distance_from_B_to_its_2_nearest_O_Å": [1.509, 1.508, 1.508]}, "saddle": {"mean_distance_from_B_to_its_2_nearest_O_Å": [1.521, 1.524, 1.527]}, "barrier_eV": [1.548, 1.496, 1.442]}, "biaxial_strain_on_(0 0 1)": {"strain_%": [-2.0, -1.0, 0.0, 1.0, 2.0], "stress_GPa": [-10.07, -4.84, 0.0, 4.34, 8.03], "volume_change_per_unit_strain": 1.4, "lowest_form": {"mean_distance_from_B_to_its_2_nearest_O_Å": [1.508, 1.509, 1.508, 1.507, 1.506]}, "saddle": {"mean_distance_from_B_to_its_2_nearest_O_Å": [1.514, 1.519, 1.524, 1.53, 1.537]}, "barrier_eV": [1.452, 1.466, 1.496, 1.53, 1.555]}, "uniaxial_stress_along_[1 0 0]": {"strain_%": [-1.0, 0.0, 1.0], "stress_GPa": [-3.23, 0.0, 3.01], "volume_change_per_unit_strain": 0.53, "lowest_form": {"mean_distance_from_B_to_its_2_nearest_O_Å": [1.507, 1.508, 1.509]}, "saddle": {"mean_distance_from_B_to_its_2_nearest_O_Å": [1.519, 1.524, 1.529]}, "barrier_eV": [1.442, 1.496, 1.55]}}, "run_times": ["r²SCAN relaxation and search for lower states of the perfect supercell, in the DFT code (144 atoms): 185 s on 8 vCPUs (AMD EPYC).", "r²SCAN relaxation and search for lower states, in the DFT code (145 atoms): 345 s on 8 vCPUs (AMD EPYC).", "r²SCAN relaxations and searches for lower states under strain of the perfect supercell, in the DFT code, 3 runs (144 atoms): 378 to 863 s each on 8 vCPUs (AMD EPYC).", "r²SCAN relaxations and searches for lower states under strain, in the DFT code (145 atoms): 2,852 s on 8 vCPUs (AMD EPYC).", "r²SCAN saddle search and search for lower states, in the DFT code (145 atoms): 2,099 s on 8 vCPUs (AMD EPYC).", "r²SCAN saddle searches and searches for lower states under strain, in the DFT code (145 atoms): 3,333 s on 8 vCPUs (AMD EPYC).", "HSE06 relaxation and search for lower states of the perfect supercell, in the DFT code (144 atoms): 38 s on one H100.", "HSE06 relaxation and search for lower states, in the DFT code (145 atoms): 49 s on one H200.", "HSE06 saddle search and search for lower states, in the DFT code (145 atoms): 59 s on one H200.", "PBEsol relaxation and search for lower states of the perfect supercell, in the DFT code (144 atoms): 92 s on 8 vCPUs (AMD EPYC).", "PBEsol relaxation and search for lower states, in the DFT code (145 atoms): 174 s on 8 vCPUs (AMD EPYC).", "PBEsol saddle search and search for lower states, in the DFT code (145 atoms): 315 s on 8 vCPUs (AMD EPYC)."]}